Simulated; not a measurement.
{"material": "amorphous Hf₈₈Si₁₂ oxide", "family": "amorphous high-κ oxides", "design": {"base": "Hf", "second": "Si", "second_percent": 12, "third": null, "third_percent": 0, "fourth": null, "fourth_percent": 0, "nitrogen": 0}, "nominal_atomic_percent": {"Hf": 29.33, "O": 66.67, "Si": 4.0}, "method": "One cell of this glass, which learned potentials quenched from the melt and DFT then relaxed. One cell's values scatter about the glass's. Springs kept the hot anions from pairing. So fast a quench leaves more disorder than a real glass has, and the composition may really crystallise or unmix. VASP then calculated the cells in r²SCAN+rVV10 at one k-point, without spin. A cell counts as relaxed if no force is over 0.15 eV/Å. A learned potential proposes how the ions follow a strain or a field, and directions in which it slides are pinned. That can leave one cell's modulus a fifth too high. The moduli are Voigt's averages, an upper bound. Neighbours are counted within 1.32 times the cation's usual distance to its three nearest anions, and their means are over the cations. The mean bond length averages each kind of bond's median. The formation energy is from the elements' crystals and molecules, whose runs had their own cutoff and k-meshes, with no correction. The electrons' responses are plain r²SCAN's. The spectrum is of independent electrons on a finer mesh, with the empty bands raised by HSE06's shift. Tauc's line is fitted where α is 30,000 to 200,000 per cm, and no gap is given where it ends well below the cells' lowest transitions. The index is at 633 nm, from ε∞ in a finite field, with that spectrum's dispersion.", "check_against_measurements": {"summary": "Against measurements on dense films and bulk glasses of oxides and oxynitrides, this method's mean error, and its root-mean-square error in a change, were: density 1% low and 5% (45 cases); Young's modulus 18% low and 21% (29 cases); index 1% high and 3% (34 cases); dielectric constant κ 3% low and 37% (76 cases); Tauc gap 13% low and 23% (31 cases, and 1 with no value). Over amorphous materials of all sorts, they were 1% high and 2% for 50 bond lengths, and 1% high and 13% for 53 coordination numbers. No formation energy or thermal conductivity was compared.", "properties": {"density": {"bar": "met", "least_change_taken_as_resolved": "12%"}, "Young's modulus": {"bar": "missed, with an error in a change of 21% (23% among films), against a bar of 11% and 64% for predicting no change", "least_change_taken_as_resolved": "26%"}, "refractive index": {"bar": "missed, with an error in a change of 4.1% among films, against a bar of 3.5% and 19% for predicting no change", "least_change_taken_as_resolved": "7%"}, "dielectric constant κ": {"bar": "missed, with an error in a change of 37% (45% among films), against a bar of 15% and 90% for predicting no change", "least_change_taken_as_resolved": "57%"}, "Tauc gap": {"bar": "missed, with an error in a change of 23%, against a bar of 9% and 39% for predicting no change", "least_change_taken_as_resolved": "26%"}, "mean bond length": {"bar": "missed, with an error in a change of 2.7% among films, against a bar of 2% and 22% for predicting no change", "least_change_taken_as_resolved": "4%"}, "mean coordination number": {"bar": "missed, with an error in a change of 13% (15% among films), against a bar of 10% and 69% for predicting no change", "least_change_taken_as_resolved": "17%"}}}, "atoms_in_the_cell": {"Hf": 29, "O": 66, "Si": 4}, "density_g_per_cm3": 8.851, "youngs_modulus_gpa": 153.783, "mean_coordination": 6.273, "mean_bond_length_angstrom": 2.074, "formation_energy_ev_per_atom": -3.634, "bulk_modulus_gpa": 148.323, "shear_modulus_gpa": 57.935, "failures": [], "structure_from_the_learned_potential": {"cubic_cell_side_angstrom": 10.615, "positions_angstrom": {"Hf": [[6.976, 3.535, 0.532], [8.15, 4.738, 6.163], [5.651, 7.612, 6.282], [0.365, 4.683, 7.754], [3.692, 7.516, 4.012], [2.106, 5.278, 2.221], [5.229, 2.597, 6.59], [0.005, 7.862, 1.84], [9.701, 5.987, 10.275], [5.124, 1.117, 1.504], [2.689, 9.578, 1.834], [10.352, 2.221, 10.428], [4.737, 9.707, 9.388], [3.438, 5.3, 7.054], [8.948, 1.219, 2.433], [7.161, 10.369, 6.737], [5.375, 6.914, 0.699], [6.842, 5.914, 8.757], [2.049, 1.297, 7.701], [5.327, 4.175, 3.804], [6.609, 8.842, 3.503], [10.438, 2.15, 5.418], [7.926, 9.445, 0.327], [4.154, 0.405, 4.519], [8.903, 4.591, 2.855], [3.375, 3.655, 10.035], [0.53, 9.608, 4.562], [0.168, 6.247, 4.802], [2.321, 6.969, 9.929]], "O": [[1.058, 0.437, 6.109], [4.032, 8.02, 2.064], [5.309, 10.301, 2.896], [7.358, 8.891, 5.409], [6.786, 7.937, 1.69], [2.614, 9.467, 4.108], [6.739, 3.938, 7.869], [2.443, 3.346, 1.721], [4.826, 2.332, 3.385], [9.012, 5.45, 8.051], [0.905, 6.186, 0.749], [6.723, 7.629, 9.838], [4.994, 6.28, 7.899], [4.841, 9.107, 4.964], [7.015, 1.81, 1.76], [1.917, 2.326, 9.739], [10.552, 1.088, 8.721], [9.279, 6.177, 1.703], [5.617, 5.125, 10.311], [6.595, 1.483, 7.862], [1.116, 2.955, 7.03], [6.792, 4.537, 2.358], [3.827, 5.462, 3.256], [10.036, 7.98, 3.839], [0.714, 9.672, 2.484], [0.527, 8.03, 6.087], [3.749, 6.917, 5.879], [7.191, 6.437, 6.735], [9.055, 3.213, 1.306], [2.343, 5.095, 8.831], [8.219, 2.541, 9.66], [5.018, 2.722, 0.248], [5.966, 0.871, 5.504], [6.639, 3.685, 5.272], [8.821, 2.786, 6.991], [1.348, 2.468, 4.113], [9.483, 8.123, 0.187], [9.215, 0.506, 0.503], [5.776, 9.18, 7.642], [10.561, 4.157, 9.76], [2.909, 0.938, 2.658], [8.293, 9.939, 8.831], [0.361, 4.886, 3.256], [4.03, 3.325, 8.128], [4.137, 7.923, 10.09], [6.158, 10.472, 0.011], [1.652, 8.484, 0.524], [9.92, 0.514, 4.168], [9.073, 2.818, 3.946], [10.162, 4.472, 5.845], [3.341, 5.591, 0.551], [1.721, 6.998, 3.4], [0.228, 9.306, 8.285], [2.474, 7.947, 8.105], [8.068, 9.945, 2.449], [1.536, 5.708, 6.384], [8.692, 5.797, 4.49], [0.464, 1.706, 1.714], [3.499, 0.189, 8.425], [3.55, 1.506, 6.118], [9.147, 0.178, 6.681], [4.237, 4.151, 5.629], [7.964, 5.13, 10.342], [0.405, 6.79, 8.72], [3.716, 10.564, 0.457], [5.783, 6.99, 4.185]], "Si": [[0.929, 8.004, 7.672], [1.762, 2.128, 2.602], [7.712, 2.631, 8.157], [9.698, 10.42, 8.174]]}}, "structure_relaxed_by_dft": {"cubic_cell_side_angstrom": 10.598, "positions_angstrom": {"Hf": [[6.959, 3.525, 0.524], [8.126, 4.731, 6.15], [5.636, 7.596, 6.275], [0.35, 4.674, 7.745], [3.678, 7.503, 4.003], [2.09, 5.277, 2.209], [5.221, 2.587, 6.577], [0.0, 7.856, 1.844], [9.677, 5.992, 10.256], [5.129, 1.113, 1.503], [2.678, 9.565, 1.833], [10.346, 2.221, 10.412], [4.732, 9.688, 9.377], [3.421, 5.291, 7.037], [8.944, 1.217, 2.427], [7.155, 10.342, 6.739], [5.357, 6.888, 0.707], [6.828, 5.9, 8.741], [2.06, 1.31, 7.685], [5.316, 4.176, 3.798], [6.606, 8.814, 3.499], [10.409, 2.145, 5.417], [7.912, 9.43, 0.327], [4.146, 0.395, 4.513], [8.879, 4.582, 2.846], [3.373, 3.656, 10.024], [0.528, 9.603, 4.562], [0.159, 6.238, 4.791], [2.319, 6.957, 9.909]], "O": [[1.069, 0.426, 6.097], [4.035, 8.009, 2.06], [5.31, 10.286, 2.895], [7.345, 8.875, 5.409], [6.772, 7.918, 1.686], [2.613, 9.441, 4.1], [6.731, 3.926, 7.858], [2.436, 3.346, 1.712], [4.821, 2.329, 3.383], [8.986, 5.456, 8.049], [0.902, 6.164, 0.735], [6.707, 7.612, 9.824], [4.981, 6.257, 7.88], [4.842, 9.076, 4.939], [7.013, 1.806, 1.759], [1.92, 2.319, 9.731], [10.533, 1.102, 8.702], [9.272, 6.169, 1.698], [5.594, 5.098, 10.28], [6.585, 1.473, 7.851], [1.116, 2.957, 7.017], [6.776, 4.528, 2.351], [3.82, 5.455, 3.241], [10.013, 7.967, 3.836], [0.705, 9.671, 2.485], [0.519, 8.016, 6.074], [3.732, 6.907, 5.87], [7.179, 6.424, 6.721], [9.048, 3.206, 1.306], [2.335, 5.086, 8.819], [8.207, 2.531, 9.656], [5.01, 2.714, 0.248], [5.942, 0.859, 5.512], [6.631, 3.666, 5.26], [8.825, 2.796, 6.997], [1.343, 2.477, 4.115], [9.469, 8.113, 0.174], [9.204, 0.504, 0.498], [5.766, 9.157, 7.636], [10.539, 4.151, 9.739], [2.905, 0.937, 2.663], [8.282, 9.921, 8.801], [0.359, 4.878, 3.249], [4.015, 3.304, 8.116], [4.135, 7.904, 10.07], [6.157, 10.456, 0.006], [1.652, 8.456, 0.535], [9.898, 0.518, 4.162], [9.051, 2.818, 3.947], [10.138, 4.465, 5.837], [3.347, 5.598, 0.553], [1.706, 6.994, 3.377], [0.245, 9.303, 8.269], [2.484, 7.927, 8.081], [8.059, 9.924, 2.442], [1.524, 5.702, 6.365], [8.675, 5.784, 4.479], [0.461, 1.706, 1.721], [3.506, 0.194, 8.406], [3.536, 1.513, 6.097], [9.142, 0.201, 6.657], [4.242, 4.15, 5.617], [7.942, 5.119, 10.334], [0.402, 6.783, 8.698], [3.72, 10.539, 0.461], [5.775, 6.962, 4.182]], "Si": [[0.933, 7.995, 7.653], [1.761, 2.13, 2.607], [7.703, 2.619, 8.152], [9.692, 10.414, 8.154]]}}, "run_times": ["melt and quench on the learned potential PET-MAD-S 1.6 (with VASP's single points, to correct its pressure), 6 runs (99 atoms): 3,299 to 7,739 s each on 4 vCPUs (AMD EPYC, Intel Xeon).", "r²SCAN+rVV10 relaxation in VASP, 6 runs (99 atoms): 242 to 2,889 s each on 16 vCPUs (AMD EPYC, Intel Xeon).", "r²SCAN response to a field in VASP, 4 runs (99 atoms): 1,080 to 3,449 s each on 16 vCPUs (AMD EPYC, Intel Xeon).", "r²SCAN+rVV10 force constants in VASP, 4 runs (99 atoms): 465 to 648 s each on 16 vCPUs (AMD EPYC, Intel Xeon).", "r²SCAN+rVV10 elastic constants in VASP, 6 runs (99 atoms): 798 to 1,138 s each on 16 vCPUs (AMD EPYC, Intel Xeon).", "HSE06 levels in VASP, 4 runs (99 atoms): 181 to 252 s each on 16 vCPUs (AMD EPYC, Intel Xeon).", "r²SCAN optical spectrum in VASP, 4 runs (99 atoms): 606 to 772 s each on 16 vCPUs (AMD EPYC, Intel Xeon)."]}